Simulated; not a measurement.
{"formula": "BiCdNpO6", "space_group": "P-31c", "property": "refractive index and optical absorption", "method": {"name": "r²SCAN by independent particles, moved to HSE06's gap, without excitons, local fields, phonons or spin–orbit coupling", "program": "dft", "known_error": "In our tests on 54 crystals with direct gaps over 1.2 eV, it missed the refractive index measured below the gap by 3% on average, while Abbe numbers were about a quarter too high, and absorption near the edge was often only half the measured."}, "notes": ["The onsets share the error of HSE06's gap. In our three tests on gaps that end in an empty f level, HSE06 without spin–orbit coupling lay 0 to 1.1 eV above the measured optical gap.", "The remaining notes are on the crystal's structure and ground state.", "Where empty 5f levels set the gap, that in r²SCAN can be far narrower than a hybrid functional's, and we haven't tested it against measurement.", "With spin–orbit coupling a gap in r²SCAN is usually too narrow, so it needn't be nearer the real one than the gap without."], "caution": "Some of these results are doubtful; see the notes after them.", "values": {"refractive_index_at_long_wavelengths": 2.4, "electronic_permittivity": 5.77, "refractive_index_at_589_nm": 2.59, "refractive_index_at_589_nm_by_polarisation": {"across c": 2.6, "along c": 2.57}, "birefringence_at_long_wavelengths": 0.048, "birefringence_at_589_nm": 0.032, "abbe_number": null, "onset_of_direct_absorption_at_1_per_μm_eV": 2.84, "onset_above_band_gap_eV": 0.83, "onset_of_direct_absorption_at_10_per_μm_eV": 2.98, "direct_absorption_at_589_nm_per_μm": 0.35, "efficiency_of_an_ideal_solar_cell_0.5_μm_thick_by_direct_absorption_percent": 8.4}, "structure": {"cell": {"a": 5.622, "c": 9.783}, "sites": [["Bi", "2b", 0, 0, 0], ["Cd", "2c", "1/3", "2/3", 0.25], ["Np", "2d", "2/3", "1/3", 0.25], ["O", "12i", 0.038, 0.3659, 0.6341]], "relaxed_in": "r²SCAN", "starting_structure": "a calculated one from the Alexandria database"}, "ground_state": {"method": "r²SCAN", "program": "dft", "energy_above_hull_meV_per_atom": 103, "magnetic_order": "none"}, "notes_on_the_results": {"notes": ["Every transition is moved up by 1.48 eV, which makes the least direct gap 2.04 eV, as in HSE06. The band gap in HSE06 is 2.01 eV, and without phonons nothing is absorbed between the two.", "The transition across r²SCAN's least direct gap, at M, is forbidden or nearly so: its Kane energy 2|p|²/m is under 0.01 eV. No transition at that point up to 3.0 eV higher has a mean Kane energy of 1 eV.", "Direct absorption that is under 1 per μm, but can still matter in a thick piece, begins at the least direct gap of 2.04 eV.", "The polarisations' onsets lie close together: their spread, from where one reaches 1 per μm to where all do, is 0.02 eV.", "Up to 9 eV, the mean ε₂, smoothed by 0.1 eV, has peaks of 4.0 at 3.5 eV, 7.6 at 4.1 eV and 6.9 at 7.2 eV.", "Light of 589 nm lies above the direct gap, so the index there is the real part of a complex one, which we haven't tested and which can change fast with the wavelength. The mean index rises by 0.1967 from 656 to 486 nm, for an Abbe number of 8.1, which doesn't count, since the crystal absorbs at or near those wavelengths.", "Sunlight (AM1.5G) offers 14.3 mA/cm² above the band gap of 2.01 eV, of which a film 500 nm thick on a mirror, with no reflection at its front, absorbs 5.4. With only the radiative loss of a perfect absorber with that gap, a film's efficiency would be 8.4%. That is as uncertain as the absorption near the edge.", "The shift exceeds the gap that it corrects, so the strength of the absorption near the edge is uncertain. With an empty 5f shell, the real absorption can begin far under HSE06's gap. UO₃'s begins about 1 eV under it (Wei et al., Chem. Sci. 16, 6744, 2025), and uranyl salts absorb from 2.5 eV (Skrodzki et al., Sci. Rep. 8, 11629, 2018), though our HSE06 gives UO₂F₂ a gap of 5.0 eV. If p, d or f levels of Bi and Np form a band edge, spin–orbit coupling mixes them, which can brighten a weak or forbidden transition, though not one that parity forbids. r²SCAN misplaces the f levels of Np, so the transitions from or to them are unreliable.", "Spin–orbit coupling, which is left out, narrows the least direct gap by 0.32 eV, and may move the onsets by as much. The absorption at 589 nm could then be much stronger. A solar cell's efficiency could be far from this one."]}, "run_times": {"this_property": ["HSE06 single point with band energies (18 atoms, 75 k-points, bands at 4 k-points): 72 s on 16 vCPUs (AMD EPYC).", "r²SCAN single point with independent-particle optics, 2 runs (18 atoms, 150 k-points): 49 s (1 k-point for the optics, 48 empty bands) and 26 min (81 empty bands, k·p interpolation between the k-points) on 4 vCPUs (Intel Xeon).", "Together these used 2.1 vCPU-hours."]}}